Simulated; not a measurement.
{"step": "cyclo[C(CHCH3)CCHCHCH]* → cyclo[C(CCH3)CCHCHCH]* + H*", "face": "NiSi(111)", "about": "Part of a network of reactions for the thermal atomic layer deposition of NiSi on itself. The slab was cut from the crystal at rev-vdW-DF2's lattice (a = 5.156, b = 3.364, c = 5.600 Å), and is 8.2 Å thick, with its lowest 57% of atoms held and Ni and Si outermost. In rev-vdW-DF2 it had the lowest surface energy, by only 1 to 3%, of 39 endings of 9 low-index faces that aren't polar, each in its smallest cell, at chemical potentials midway between those of the film's equilibria with its two neighbouring solids. In rev-vdW-DF2's tests of this slab with Cl, CO and an adatom, a finer k-mesh than the energies' moved an energy of adsorption by up to 0.01 eV (0.8%), a wider cell (where the site was the same) by 0.009 eV (0.7%), and more held layers by 0.03 eV (2.3%), where the percentages are of those energies' mean size.", "method": "Plane-wave PAW DFT in our DFT code. rev-vdW-DF2 made the structures and vibrations, from starts that learned potentials proposed, and r²SCAN+rVV10, optB88-vdW and RPBE are single points on those structures. optB88-vdW is close kin to rev-vdW-DF2, so their agreement shows little, and RPBE has no dispersion, so it binds large fragments too weakly. A star marks what is adsorbed. Each fragment is alone in its cell on a clean face, where a film that grows is crowded and rough. Energies are electronic, with no zero-point energy unless they say so. The slab is Ni42Si48, with its lowest 51 atoms held, in a cell of 1.16 nm² by 25 Å, with a dipole correction. Its k-mesh is 2×2 shifted for structures and 3×3 shifted for energies, which are extrapolated from a Gaussian smearing of 0.2 eV. Each energy had a search for lower electronic states. rev-vdW-DF2's also tested for a magnet, and the other methods have spin only where it found one. Wavenumbers are with the slab held still, so by the reduced mass the stretch of a bond to one of its atoms is too low, by up to about half where that atom is much the lighter. Reactants and products are each at their lowest found, and apart, from runs that aren't among those timed here. Atoms count as bonded within 1.22 times the sum of their covalent radii plus 0.1 Å, and hollows of different stacking aren't told apart.", "search": "The learned potential PET-MAD began 18 scans and 40 guesses with the bonds half made, and refined the lowest, which it also tried at 24 other places. Another learned potential climbed from 32 copies of the lowest tops. DFT tried 1 of the lowest paths, and a lower one may exist. Moves between sites and conformers are taken to be faster than the step. One calculator jumped between all these structures, which is the likely cause of any warning on its trajectory's energy.", "known_errors": ["Against 15 barriers of small molecules on Ru, Rh, Ir and NiAl, derived from measurements (three are those of functionals that match molecular beams, one of them RPBE), the mean absolute error was 0.41 eV (46% of the mean size) in rev-vdW-DF2, 0.50 (55%) in r²SCAN+rVV10, 0.35 (39%) in optB88-vdW and 0.16 (18%) in RPBE. On average rev-vdW-DF2 put the 7 from the gas 0.56 eV (77%) too low, the 5 splittings on the surface 0.29 eV (31%) too low and the 3 recombinations 0.28 eV (22%) too high. In rev-vdW-DF2, 29 differences between them of over 0.2 eV (0.87 on average) were 58% off, and 86% had the right sign. So rev-vdW-DF2 missed our pass mark (0.2 eV and 25%, with differences under 50% off and 85% right in sign). RPBE met it. Trends between faces are barely tested. No measured case had a halogen, a precursor or a large ligand, or was on Mo or a silicide.", "A random 162 steps were searched again on PET-MAD alone, about three times as hard and from another seed. In rev-vdW-DF2 its top was over 0.1 eV lower (about 14% of a typical barrier) in 24, and that much higher in 11. Only 10 of the lower ones were converged saddles that lead to the products, and those were at most 0.5 eV lower.", "As a test of the program alone, VASP made r²SCAN+rVV10 single points on the same structures for 1099 steps of smaller fragments without spin. Its barriers differed from our DFT code's by a mean 0.004 eV (0.6% of their mean size), and by at most 0.03."], "outcome": "The top is a saddle that was converged on DFT's forces, with a negative curvature along its mode. DFT relaxations from its two sides gave the structures before and after it. Those could stop at 0.05 eV/Å, so either may be a shelf and no true minimum.", "top_above_the_reactants_eV": {"rev-vdW-DF2": 1.15, "r²SCAN+rVV10": 1.26, "optB88-vdW": 1.12, "RPBE": 1.03, "range": "0.23 eV, 20% of their mean size (0.14 eV without RPBE)"}, "reaction_energy_eV": {"rev-vdW-DF2": 0.19, "r²SCAN+rVV10": 0.21, "optB88-vdW": 0.14, "RPBE": 0.03, "range": "0.18 eV, 126% of their mean size (0.07 eV without RPBE)", "signs": "too near zero to tell"}, "rates": {"about": "By transition-state theory, at kT/h over the highest in free energy of the top and the two sides, with no tunnelling, diffusion or count of equivalent paths. Where two fragments meet, a constant is per site, and is to be multiplied by both coverages. The adsorbate's atoms vibrate harmonically on a rigid slab, with imaginary modes and those under 50 cm⁻¹ raised to that, which understates the entropy of what is loosely bound.", "°C": [200, 300, 400], "forward": {"rev-vdW-DF2_zero_point_change_to_the_top_eV": -0.18, "rev-vdW-DF2_prefactor_over_the_top_at_300_°C_per_s": "5.2e+13", "log10_rate_constant_per_s": {"rev-vdW-DF2": [3.2, 5.2, 6.5], "r²SCAN+rVV10": [2.1, 4.2, 5.7], "optB88-vdW": [3.5, 5.4, 6.7], "RPBE": [4.5, 6.2, 7.4], "range": [2.4, 2.0, 1.7], "range_without_RPBE": [1.4, 1.2, 1.0]}}, "backward": {"rev-vdW-DF2_zero_point_change_to_the_top_eV": -0.07, "rev-vdW-DF2_prefactor_over_the_top_at_300_°C_per_s": "1.3e+13", "log10_rate_constant_per_s": {"rev-vdW-DF2": [3.6, 5.3, 6.5], "r²SCAN+rVV10": [2.6, 4.5, 5.8], "optB88-vdW": [3.4, 5.1, 6.4], "RPBE": [3.2, 5.0, 6.2], "range": [1.0, 0.8, 0.7], "range_without_RPBE": [1.0, 0.8, 0.7]}}}, "in_rev-vdW-DF2": {"apart": {"cyclo[C(CHCH3)CCHCHCH]*": "C to 1 Si (×2); C to 1 Ni; C to 1 Ni and 1 Si", "cyclo[C(CCH3)CCHCHCH]*": "C to 1 Ni and 1 Si; C to 2 Si", "H*": "H to 1 Si"}, "along_the_path": {"before": {"eV_against_the_top_on_the_structures_mesh": -1.0, "parting_C5–H6_Å": 1.11, "bonded": "C to 1 Si; C to 2 Si"}, "top": {"eV_against_the_top_on_the_structures_mesh": 0.0, "parting_C5–H6_Å": 1.94, "bonded": "C to 1 Si; H to 1 Ni; C to 2 Si"}, "after": {"eV_against_the_top_on_the_structures_mesh": -0.23, "parting_C5–H6_Å": 3.18, "bonded": "C to 1 Si; H to 2 Ni and 1 Si; C to 2 Si"}}, "at_the_top": {"bonds_to_the_slab_Å": {"C5–Si(s)": [1.87], "H6–Ni(s)": [1.54], "C8–Si(s)": [1.97, 2.0]}, "own_bonds_Å": {"C1–C5": 1.5, "C5–C7": 1.41, "C7–C8": 1.51, "C8–C9": 1.46, "C9–C11": 1.39, "C7–C13": 1.41, "C11–C13": 1.41}, "bader_charge_e": -1.79, "bader_charges_e": {"C1": 0.02, "C5": -0.67, "C7": -0.01, "C8": -1.09, "C9": -0.04, "C11": -0.02, "C13": -0.03}, "work_function_eV": {"clean": 4.92, "with_it": 4.26}, "d_band_centre_of_the_bonded_atoms_when_clean_eV": -2.02, "largest_move_of_a_slab_atom_Å": 0.18, "wavenumbers_cm-1": "325i 58 86 124 158 189 248 254 268 314 400 489 504 560 661 719 731 804 814 899 917 958 1016 1049 1081 1103 1114 1220 1286 1342 1364 1397 1418 1428 1468 1551 2912 2964 3011 3108 3121 3134", "structure_Å": "C1 0.00 0.00 2.83; H2 1.05 0.06 2.51; H3 -0.34 1.05 2.93; H4 -0.05 -0.48 3.81; C5 -0.83 -0.69 1.79; H6 0.14 -2.27 1.21; C7 -1.99 -1.41 2.15; C8 -2.81 -2.29 1.25; C9 -3.81 -2.87 2.14; H10 -4.57 -3.59 1.84; C11 -3.65 -2.37 3.43; H12 -4.27 -2.63 4.28; C13 -2.55 -1.49 3.44; H14 -2.20 -0.94 4.31; Si(s) -0.40 -0.45 0.00; Ni(s) 0.35 -2.72 -0.25; Si(s) -3.59 -1.19 -0.23; Si(s) -1.85 -3.31 -0.13"}}, "run_times": ["a search for a fragment's poses with the learned potential PET-MAD (104 atoms): 982 s on 16 vCPUs (AMD EPYC).", "a search for a step's saddles with the learned potential PET-MAD (104 atoms): 749 s on 16 vCPUs (AMD EPYC).", "rev-vdW-DF2 search for a saddle and its ends in our DFT code, with the learned potential PET-MAD choosing the steps (104 atoms): 856 s on 16 vCPUs (AMD EPYC).", "rev-vdW-DF2 relaxation of a slab in our DFT code (90 atoms): 40 s on 16 vCPUs (AMD EPYC).", "rev-vdW-DF2 single point on a slab in our DFT code, with a search for lower electronic states, 3 runs (90 to 104 atoms): 27 to 422 s each on 16 vCPUs (AMD EPYC).", "r²SCAN+rVV10 single point on a slab in our DFT code, with a search for lower electronic states, 2 runs (90 to 104 atoms): 126 to 210 s each on 16 vCPUs (AMD EPYC).", "optB88-vdW single point on a slab in our DFT code, with a search for lower electronic states, 2 runs (90 to 104 atoms): 44 to 93 s each on 16 vCPUs (AMD EPYC).", "RPBE single point on a slab in our DFT code, with a search for lower electronic states, 2 runs (90 to 104 atoms): 29 to 48 s each on 16 vCPUs (AMD EPYC).", "searches for saddles and their ends with a learned potential, and not DFT (104 atoms): 23 s on one shared H100.", "rev-vdW-DF2 force constants of an adsorbate by finite differences in our DFT code, 3 runs (104 atoms): 629 to 828 s each on 16 vCPUs (AMD EPYC)."]}